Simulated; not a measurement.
{"formula": "C7H13InO2", "space_group": "P-1", "property": "electric field gradients and quadrupole couplings", "method": {"name": "r²SCAN+rVV10", "program": "dft", "known_error": "In our tests on 74 crystals, 83 quadrupole couplings of various elements lay typically 10% from the measured ones, and within 25% four times in five, though small ones can be far off."}, "notes": ["The gradients are for atoms at rest. Vzz is the tensor's principal value of largest size. A coupling is the size of eQVzz/h, for the isotope's tabulated quadrupole moment Q (Stone, IAEA, INDC(NDS)-0833, 2021). A site's number counts its element's sites in the structure's order.", "Spin–orbit coupling is left out, which can move the gradients at and beside In. In our tests it moved some heavy elements' by next to nothing, and Bi's in Bi₂Se₃ by over half.", "Our tests had no ²H. Where water or a CH₃, NH₃ or NH₄ group turns, a measured coupling is an average, and can be far smaller.", "The remaining notes are on the crystal's structure and ground state.", "In a crystal of molecules, the gap in r²SCAN+rVV10 was typically 35 to 45% narrower than by G₀W₀ in our tests."], "caution": "Some of these results are doubtful; see the notes after them.", "values": {"sites": {"In": {"Vzz_1e21_V_per_m2": -45.9, "asymmetry": 0.33, "Vzz_axis": "at 16° to its shortest bond (to C)", "isotope": "115In", "quadrupole_coupling_size_MHz": 856, "highest_NQR_line_MHz": 141}, "H1": {"Vzz_1e21_V_per_m2": 2.75, "asymmetry": 0.03, "isotope": "2H", "quadrupole_coupling_size_MHz": 0.19, "highest_NQR_line_MHz": 0.144}, "H2": {"Vzz_1e21_V_per_m2": 2.76, "asymmetry": 0.03, "isotope": "2H", "quadrupole_coupling_size_MHz": 0.191, "highest_NQR_line_MHz": 0.145}, "H3": {"Vzz_1e21_V_per_m2": 2.9, "asymmetry": 0.05, "isotope": "2H", "quadrupole_coupling_size_MHz": 0.2, "highest_NQR_line_MHz": 0.153}, "H4": {"Vzz_1e21_V_per_m2": 2.9, "asymmetry": 0.05, "isotope": "2H", "quadrupole_coupling_size_MHz": 0.2, "highest_NQR_line_MHz": 0.153}, "H5": {"Vzz_1e21_V_per_m2": 2.8, "asymmetry": 0.04, "isotope": "2H", "quadrupole_coupling_size_MHz": 0.194, "highest_NQR_line_MHz": 0.147}, "H6": {"Vzz_1e21_V_per_m2": 2.92, "asymmetry": 0.14, "isotope": "2H", "quadrupole_coupling_size_MHz": 0.202, "highest_NQR_line_MHz": 0.159}, "H7": {"Vzz_1e21_V_per_m2": 2.76, "asymmetry": 0.03, "isotope": "2H", "quadrupole_coupling_size_MHz": 0.191, "highest_NQR_line_MHz": 0.145}, "H8": {"Vzz_1e21_V_per_m2": 2.81, "asymmetry": 0.04, "isotope": "2H", "quadrupole_coupling_size_MHz": 0.194, "highest_NQR_line_MHz": 0.148}, "H9": {"Vzz_1e21_V_per_m2": 2.95, "asymmetry": 0.04, "isotope": "2H", "quadrupole_coupling_size_MHz": 0.204, "highest_NQR_line_MHz": 0.155}, "H10": {"Vzz_1e21_V_per_m2": 2.95, "asymmetry": 0.05, "isotope": "2H", "quadrupole_coupling_size_MHz": 0.204, "highest_NQR_line_MHz": 0.156}, "H11": {"Vzz_1e21_V_per_m2": 2.92, "asymmetry": 0.05, "isotope": "2H", "quadrupole_coupling_size_MHz": 0.202, "highest_NQR_line_MHz": 0.154}, "H12": {"Vzz_1e21_V_per_m2": 2.92, "asymmetry": 0.05, "isotope": "2H", "quadrupole_coupling_size_MHz": 0.202, "highest_NQR_line_MHz": 0.154}, "H13": {"Vzz_1e21_V_per_m2": 2.86, "asymmetry": 0.03, "isotope": "2H", "quadrupole_coupling_size_MHz": 0.197, "highest_NQR_line_MHz": 0.149}, "C1": {"Vzz_1e21_V_per_m2": 4.15, "asymmetry": 0.81}, "C2": {"Vzz_1e21_V_per_m2": 4.59, "asymmetry": 0.52}, "C3": {"Vzz_1e21_V_per_m2": 0.54, "asymmetry": 0.89}, "C4": {"Vzz_1e21_V_per_m2": 0.191, "asymmetry": 0.4}, "C5": {"Vzz_1e21_V_per_m2": -0.35, "asymmetry": 0.27}, "C6": {"Vzz_1e21_V_per_m2": 0.53, "asymmetry": 0.79}, "C7": {"Vzz_1e21_V_per_m2": -0.34, "asymmetry": 0.38}, "O1": {"Vzz_1e21_V_per_m2": 11.2, "asymmetry": 0.85, "isotope": "17O", "quadrupole_coupling_size_MHz": 6.94, "highest_NQR_line_MHz": 1.88}, "O2": {"Vzz_1e21_V_per_m2": -13.1, "asymmetry": 0.55, "isotope": "17O", "quadrupole_coupling_size_MHz": 8.13, "highest_NQR_line_MHz": 2.32}}}, "structure": {"cell": {"a": 7.619, "b": 8.083, "c": 8.383, "alpha": 101.21, "beta": 112.09, "gamma": 106.96}, "sites": [["In", "2i", -0.005, 0.2406, 0.0047], ["H", "2i", 0.0566, 0.8754, 0.3937], ["H", "2i", 0.184, 0.6815, 0.5982], ["H", "2i", 0.2055, 0.4155, 0.8459], ["H", "2i", 0.2943, 0.2437, 0.9031], ["H", "2i", 0.2789, 0.043, 0.5939], ["H", "2i", 0.3177, 0.3347, 0.627], ["H", "2i", 0.2999, 0.9363, 0.3993], ["H", "2i", 0.4056, 0.6413, 0.7221], ["H", "2i", 0.3494, 0.7809, 0.959], ["H", "2i", 0.3802, 0.458, 0.0743], ["H", "2i", 0.3881, 0.7658, 0.1766], ["H", "2i", 0.4117, 0.9794, 0.139], ["H", "2i", 0.4017, 0.7558, 0.5605], ["C", "2i", 0.1718, 0.1358, 0.3637], ["C", "2i", 0.2198, 0.4679, 0.4359], ["C", "2i", 0.2047, -0.0089, 0.4447], ["C", "2i", 0.2402, 0.3133, 0.4823], ["C", "2i", 0.2489, 0.3523, 0.9502], ["C", "2i", 0.3097, 0.6467, 0.5903], ["C", "2i", 0.3275, 0.8301, 0.0777], ["O", "2i", 0.0831, 0.0819, 0.1875], ["O", "2i", 0.1285, 0.4688, 0.2756]], "relaxed_in": "r²SCAN+rVV10", "starting_structure": "a measured one from the Crystallography Open Database"}, "ground_state": {"method": "r²SCAN+rVV10", "program": "dft", "energy_above_hull_meV_per_atom": 166, "magnetic_order": "none"}, "notes_on_the_results": {"notes": ["By Löwdin's projections, In's p orbital along the axis of Vzz holds 0.53 electrons, and the two across it 0.30 each on average. These counts move charge from anions to cations, so they compare only between sites with like neighbours, and to about 0.03 electron. In our tests such counts followed large changes of a gradient, but not always those of about 10%.", "Where the asymmetry is near 1, Vzz's sign and axis say little.", "The remaining notes are on the crystal's structure and ground state.", "Its volume ends 10% smaller than in the measured structure from which it began. The calculation leaves out thermal and zero-point expansion."]}, "run_times": {"this_property": ["r²SCAN+rVV10 single point with electric field gradients (46 atoms, 96 k-points): 22 s on 16 vCPUs (AMD EPYC).", "r²SCAN+rVV10 single point (46 atoms, 96 k-points): 27 s on 16 vCPUs (AMD EPYC).", "Together these used 13 vCPU-minutes."]}}